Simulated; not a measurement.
{"formula": "La3CuGeSe7", "space_group": "P6_3", "property": "electronic permittivity and Born charges", "method": {"name": "HSE06 perturbation theory, with the ions held, on the structure from r²SCAN+rVV10", "program": "dft", "known_error": "In our tests of HSE06 on 19 crystals without moments, the electronic permittivity was typically 2% from the measured one, and at worst 35% too low."}, "notes": ["The indices and the reflectance, at normal incidence, hold well below the gap and above the vibrations, and the polarisability is by Clausius and Mossotti's relation. A single permittivity is a mean over directions, and the single index and the reflectance follow from the mean electronic permittivity. The principal indices are listed lowest first, and the birefringence is their spread.", "Tensors have x along a and y in the plane of a and b, and a Born tensor is that of the atom at its site's listed position, with a row for each direction of the field. An element's sites are numbered in the structure's order.", "The structure's stability wasn't tested in HSE06.", "The remaining notes are on the crystal's structure and ground state.", "r²SCAN+rVV10 puts Cu's and Ag's filled d levels too high, so such a compound's gap is typically 0.6 to 1.1 eV too narrow, and can close."], "structure": {"cell": {"a": 10.718, "c": 6.154}, "sites": [["La", "6c", 0.1306, 0.3562, 0], ["Cu", "2a", 0, 0, 0.0274], ["Ge", "2b", "1/3", "2/3", 0.4147], ["Se", "2b", "1/3", "2/3", 0.7924], ["Se", "6c", 0.0926, 0.2524, 0.5165], ["Se", "6c", 0.1006, 0.5797, 0.2644]], "relaxed_in": "r²SCAN+rVV10", "starting_structure": "a measured one from the Crystallography Open Database"}, "values": {"electronic_permittivity": 7.5, "refractive_index": 2.74, "principal_refractive_indices": [2.716, 2.749, 2.749], "birefringence": 0.033, "reflectance_below_the_gap": 0.216, "electronic_polarisability_Å3_per_formula_unit": 50.0, "electronic_permittivity_tensor": [[7.56, 0, 0], [0, 7.56, 0], [0, 0, 7.38]], "born_charges_e": [{"site": "La", "mean": 4.18, "tensor": [[3.62, -0.19, 0.39], [-0.07, 5.08, 0.56], [0.2, 0.01, 3.83]]}, {"site": "Cu", "mean": 0.37, "tensor": [[0.39, -0.02, 0], [0.02, 0.39, 0], [0, 0, 0.32]]}, {"site": "Ge", "mean": 2.71, "tensor": [[2.53, 0.2, 0], [-0.2, 2.53, 0], [0, 0, 3.08]]}, {"site": "Se1", "mean": -2.09, "tensor": [[-1.93, -0.05, 0], [0.05, -1.93, 0], [0, 0, -2.39]]}, {"site": "Se2", "mean": -2.4, "tensor": [[-3.02, -0.13, 0.08], [-0.28, -1.67, -0.09], [-0.02, -0.12, -2.5]]}, {"site": "Se3", "mean": -2.11, "tensor": [[-2.51, 0.17, 0.29], [0.28, -2.15, -0.15], [0.32, -0.1, -1.66]]}]}, "ground_state": {"method": "r²SCAN+rVV10", "program": "dft", "energy_above_hull_meV_per_atom": 0, "magnetic_order": "none"}, "run_times": {"this_property": ["HSE06 single point (24 atoms, 12 k-points): 61 s on 16 vCPUs (AMD EPYC).", "HSE06 DFPT permittivity and Born charges with their ground state (24 atoms, 12 k-points, further k-points of its own for the field's response): 8.0 min on 32 vCPUs (AMD EPYC).", "Together these used 4.5 vCPU-hours."]}}